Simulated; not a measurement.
{"material": "amorphous SiO₂/largely crystalline HfO₂ with an oxide layer of 50% Dy and 50% In, at 3.6×10¹⁴ cations/cm²", "family": "thinner and thicker dipole layers between amorphous silica and largely crystalline hafnia", "design": {"dopant": "Dy", "codopant": "In", "share": 50, "cations": 4}, "added_cations_1e14_per_cm2": {"Dy": 1.81, "In": 1.81}, "method": "Learned potentials made this structure. NEP89 quenched the two films, and PET-MAD relaxed them, and then, with every mass set to 25 u, melted the middle of the stack at 5000 K, held it at 3200 K for 4.5 ps, cooled it to 1400 K in 9 ps and then to 100 K, and relaxed it. r²SCAN in our DFT code at 500 eV (PAW, Γ point, dipole correction) then relaxed it for up to 12 steps, towards 0.12 eV/Å. Atoms tagged 0 stayed where the potentials put them, and those tagged 2 moved as one body. The undoped stacks' and crystalline oxides' values were calculated beforehand in our DFT code, with the same PAW files. A threshold shift is the vacuum step of a blank, which is the same stack with a layer of HfO₂, less this stack's. The learned potential is poor for open 4f shells, so it melted Y in place of Dy, and only the DFT relaxation tells the two apart. There Dy is trivalent, with its 4f electrons held in the core, so their levels are left out of the gap. The blank's layer has as many cations as this one. What HSE06 adds to the blank is taken from a blank with eight. No cell was tested for whether bonds still join the silica to the hafnia.", "check_against_measurements": "At this dose the method failed its check. With La, Al and Y, mean shifts from the blank were 0.165 V off, where predicting no shift gives 0.166, though the three came out in the measured order. From the stack with no layer, which wasn't the check's zero, they were 0.05 V off. The measured values were interpolated or scaled from other doses, and the other elements and quantities are unchecked at this one. Measured with Dy alone, in other stacks: about −0.25 V from a 1 nm cap, of which an unknown share reached the interface (Van Elshocht et al., Journal of Vacuum Science and Technology B 27, 209, 2009). No measured shift was compared for In.", "limits": "There is no silicon channel, gate metal or fixed charge, and the layer was put at the interface by hand. The potentials have no explicit long-range electrostatics. PET-MAD's energies favour large dipoles more than r²SCAN's do, so it probably exaggerates differences between layers. The slab's free faces can set its gap. The melt's height is fixed by an assumed volume for each oxide, which the added thickness mostly repeats.", "note": "This is one small glass. Its step scatters from glass to glass by 0.6 to 1.2 V, depending on the layer, so only the mean of many is a prediction. A state's shares are as our DFT code divides it among the atoms, and another division would give other shares.", "caution": "Some of these results are doubtful; see the notes after them.", "zero_of_the_shifts": "The blank only adds HfO₂ to HfO₂, which should shift nothing, yet its vacuum step lies 0.21 ± 0.05 V from that of the stack with no layer, for an unknown cause. So the zero of these shifts is unsure by about that much, and those from the blank were mostly more negative than the measured ones. This layer's mean shift is negative from the blank and positive from the stack with no layer, so the calculation doesn't show which way it moves a threshold.", "threshold_shift_of_all_cells_V": {"mean": -0.118, "standard_error": 0.064, "cells": 128, "mean_from_the_stack_with_no_layer": 0.095}, "r2SCAN": {"vacuum_step_hafnia_less_silica_eV": -0.494, "slab_gap_eV": 2.979, "highest_filled_state_shares": {"Si": 0.0, "O": 0.94, "Hf": 0.04, "In": 0.02, "Dy": 0.0}, "lowest_empty_state_shares": {"Si": 0.04, "O": 0.5, "Hf": 0.06, "In": 0.4, "Dy": 0.01}, "threshold_shift_V": -0.195, "largest_force_left_eV_per_angstrom": 0.093, "dopants": {"Dy": {"effective_coordination_number": 4.84, "oxygen_bond_angstrom": 2.219, "share_of_its_oxygens_on_Si": 0.3, "share_of_its_oxygens_on_Hf": 0.8}, "In": {"effective_coordination_number": 4.56, "oxygen_bond_angstrom": 2.133, "share_of_its_oxygens_on_Si": 0.2, "share_of_its_oxygens_on_Hf": 0.8}}, "Si_O_Si_bridges": 46, "oxygens_on_one_Si": 4, "O_O_bonds": 0}, "structure_from_the_learned_potentials": {"cell_angstrom": [10.5, 10.5, 28.0], "elements": "Si O O O O O O O O O Si O Si O O Si Si Si O O O O Si O O O O O Si O O Si O O O Si Si O O O O O O O O Si O Si O O Si Si Si O Si Si Si Si O O Si O O Si O O O Si O O Si O O O Hf Hf Hf O O Hf Hf O O O O Hf O O O Hf O O Hf O O O Hf O O Hf Hf Hf O Hf O O O O Hf O Hf O O O Hf Hf O O O O Hf O Hf O Hf O O O O Hf O O O O O O O Hf O O O O Hf Hf O O In Dy In O Dy O O O", "tags": "1011111110001011000010010010010011111100010010001011111110001100110001112112111111112222111212121212212112212222211121222121221212221121112112221111111111", "positions_angstrom": [[6.65, 4.052, 11.431], [1.604, 3.578, 8.739], [9.06, 1.747, 9.497], [0.12, 3.236, 10.93], [7.321, 5.403, 12.13], [8.136, 9.899, 10.181], [7.115, 10.468, 12.79], [6.042, 4.592, 10.038], [5.653, 9.391, 10.721], [5.848, 6.997, 9.102], [1.526, 3.075, 7.206], [8.261, 9.441, 5.475], [9.289, 2.327, 10.964], [1.726, 1.472, 7.141], [9.77, 6.621, 11.984], [0.478, 7.672, 11.702], [8.939, 3.014, 6.121], [4.393, 4.19, 7.148], [9.164, 0.213, 7.598], [5.529, 4.785, 6.09], [4.455, 1.128, 10.575], [5.599, 0.946, 6.304], [9.341, 0.075, 5.98], [10.494, 9.084, 12.378], [7.541, 5.536, 7.659], [2.897, 3.779, 6.542], [3.809, 1.52, 13.202], [0.413, 10.182, 5.718], [8.28, 0.438, 8.918], [1.909, 7.236, 12.414], [4.138, 5.215, 8.381], [7.196, 8.347, 6.107], [1.711, 5.235, 10.829], [7.516, 8.036, 11.961], [0.723, 0.048, 10.279], [0.299, 0.097, 11.853], [1.54, 9.319, 9.577], [5.404, 3.203, 12.063], [1.435, 9.415, 7.958], [3.192, 10.084, 6.07], [8.231, 4.339, 5.418], [9.556, 1.12, 12.034], [5.116, 2.912, 7.844], [6.744, 0.899, 8.633], [8.322, 6.633, 9.886], [7.1, 5.345, 6.1], [7.702, 2.66, 7.145], [7.386, 6.855, 8.603], [3.044, 9.363, 10.188], [7.171, 6.848, 5.419], [1.569, 3.694, 10.362], [4.967, 5.759, 9.652], [2.476, 0.88, 13.967], [7.932, 3.071, 11.419], [4.464, 10.134, 9.934], [8.201, 6.66, 11.512], [7.104, 9.542, 11.471], [1.708, 10.411, 6.702], [7.702, 8.119, 7.636], [9.097, 1.572, 5.329], [4.121, 2.202, 11.746], [3.154, 5.086, 13.176], [4.488, 10.1, 8.299], [6.295, 1.896, 7.442], [0.813, 7.964, 10.129], [1.495, 0.67, 12.708], [5.653, 8.899, 6.125], [4.717, 10.113, 6.69], [10.487, 3.394, 6.632], [2.812, 2.955, 11.115], [2.777, 5.9, 11.869], [4.079, 6.224, 10.922], [4.773, 5.957, 22.67], [3.749, 5.947, 18.545], [5.374, 5.99, 17.118], [6.212, 9.46, 21.144], [10.267, 2.363, 16.687], [6.436, 2.197, 18.932], [3.76, 2.518, 18.709], [7.804, 0.679, 18.468], [2.654, 7.672, 18.545], [6.524, 0.437, 16.851], [9.342, 7.755, 16.976], [6.455, 7.798, 17.134], [2.331, 5.959, 22.619], [0.962, 2.459, 21.139], [10.024, 9.458, 22.67], [5.097, 0.71, 20.853], [6.546, 6.012, 18.968], [5.238, 2.378, 17.206], [8.988, 2.478, 18.273], [10.346, 7.709, 20.856], [5.149, 9.436, 17.412], [5.098, 7.708, 20.857], [3.953, 7.777, 16.647], [10.347, 4.21, 20.854], [10.412, 9.519, 17.475], [2.331, 2.459, 22.612], [6.106, 5.686, 15.305], [8.878, 4.207, 22.248], [6.215, 2.458, 21.149], [8.021, 4.332, 18.596], [10.024, 5.958, 22.67], [7.905, 7.688, 18.556], [1.393, 6.13, 15.399], [5.097, 4.207, 20.856], [2.373, 0.706, 20.657], [9.091, 4.672, 16.686], [0.963, 5.959, 21.144], [2.332, 9.462, 22.617], [3.625, 4.206, 22.245], [7.582, 2.461, 22.626], [7.625, 4.204, 20.663], [6.151, 2.466, 15.285], [2.56, 4.131, 18.484], [0.05, 6.069, 17.11], [7.625, 0.714, 20.664], [3.936, 4.109, 16.712], [7.624, 7.708, 20.662], [4.772, 9.458, 22.668], [3.625, 0.707, 22.242], [6.484, 4.151, 17.346], [6.212, 5.957, 21.146], [9.104, 6.008, 18.815], [3.626, 7.707, 22.246], [7.582, 9.462, 22.617], [6.441, 9.522, 19.017], [2.375, 4.21, 20.658], [1.205, 9.501, 19.063], [8.877, 7.708, 22.246], [10.026, 2.457, 22.668], [10.346, 0.708, 20.852], [8.975, 9.5, 18.872], [1.28, 2.481, 19.049], [4.773, 2.456, 22.671], [3.723, 9.384, 18.81], [1.047, 0.745, 17.126], [2.537, 0.802, 18.545], [7.582, 5.96, 22.619], [1.226, 5.996, 18.823], [8.986, 2.59, 15.099], [2.375, 7.708, 20.662], [0.962, 9.459, 21.142], [8.878, 0.708, 22.247], [4.017, 0.675, 17.036], [2.709, 9.912, 14.663], [2.367, 7.952, 15.121], [2.539, 4.181, 15.008], [7.442, 4.158, 15.32], [1.339, 8.075, 17.007], [7.559, 0.903, 14.759], [9.097, 0.418, 16.63], [1.882, 2.083, 14.897], [1.137, 4.001, 16.922]]}, "structure_after_r2SCAN": {"cell_angstrom": [10.5, 10.5, 28.0], "elements": "Si O O O O O O O O O Si O Si O O Si Si Si O O O O Si O O O O O Si O O Si O O O Si Si O O O O O O O O Si O Si O O Si Si Si O Si Si Si Si O O Si O O Si O O O Si O O Si O O O Hf Hf Hf O O Hf Hf O O O O Hf O O O Hf O O Hf O O O Hf O O Hf Hf Hf O Hf O O O O Hf O Hf O O O Hf Hf O O O O Hf O Hf O Hf O O O O Hf O O O O O O O Hf O O O O Hf Hf O O In Dy In O Dy O O O", "tags": "1011111110001011000010010010010011111100010010001011111110001100110001112112111111112222111212121212212112212222211121222121221212221121112112221111111111", "positions_angstrom": [[6.661, 4.067, 11.416], [1.604, 3.578, 8.739], [9.047, 1.744, 9.513], [0.142, 3.232, 10.938], [7.388, 5.382, 12.115], [8.13, 9.825, 10.098], [7.09, 10.503, 12.585], [6.023, 4.641, 10.056], [5.602, 9.334, 10.653], [5.848, 6.997, 9.102], [1.526, 3.075, 7.206], [8.261, 9.441, 5.475], [9.298, 2.343, 10.966], [1.726, 1.472, 7.141], [9.77, 6.659, 12.004], [0.456, 7.713, 11.684], [8.939, 3.014, 6.121], [4.393, 4.19, 7.148], [9.164, 0.213, 7.598], [5.529, 4.785, 6.09], [4.441, 1.119, 10.566], [5.599, 0.946, 6.304], [9.341, 0.075, 5.98], [10.501, 9.133, 12.355], [7.541, 5.536, 7.659], [2.897, 3.779, 6.542], [3.783, 1.673, 13.172], [0.413, 10.182, 5.718], [8.28, 0.438, 8.918], [1.926, 7.316, 12.341], [4.138, 5.215, 8.381], [7.196, 8.347, 6.107], [1.673, 5.278, 10.803], [7.471, 8.016, 11.904], [0.589, 0.027, 10.162], [0.292, 0.117, 11.753], [1.492, 9.317, 9.555], [5.428, 3.202, 12.005], [1.435, 9.415, 7.958], [3.192, 10.084, 6.07], [8.231, 4.339, 5.418], [9.552, 1.126, 12.041], [5.116, 2.912, 7.844], [6.744, 0.899, 8.633], [8.343, 6.618, 9.871], [7.1, 5.345, 6.1], [7.702, 2.66, 7.145], [7.386, 6.855, 8.603], [2.977, 9.411, 10.192], [7.171, 6.848, 5.419], [1.57, 3.727, 10.349], [4.956, 5.79, 9.624], [2.442, 0.892, 13.756], [7.94, 3.081, 11.4], [4.419, 10.128, 9.922], [8.212, 6.666, 11.495], [7.066, 9.504, 11.358], [1.708, 10.411, 6.702], [7.702, 8.119, 7.636], [9.097, 1.572, 5.329], [4.141, 2.244, 11.686], [3.389, 5.243, 12.964], [4.488, 10.1, 8.299], [6.295, 1.896, 7.442], [0.772, 7.959, 10.105], [1.598, 0.725, 12.388], [5.653, 8.899, 6.125], [4.717, 10.113, 6.69], [10.487, 3.394, 6.632], [2.859, 3.039, 11.054], [2.793, 6.006, 11.734], [4.0, 6.42, 10.742], [5.137, 6.012, 22.153], [4.073, 5.993, 17.985], [5.693, 6.096, 16.596], [6.576, 9.515, 20.627], [10.598, 2.358, 16.124], [6.8, 2.291, 18.432], [4.115, 2.562, 18.232], [8.163, 0.764, 17.98], [2.978, 7.717, 18.048], [6.852, 0.543, 16.381], [9.638, 7.808, 16.486], [6.774, 7.874, 16.613], [2.695, 6.014, 22.102], [1.325, 2.514, 20.621], [10.388, 9.513, 22.153], [5.461, 0.764, 20.335], [6.88, 6.092, 18.441], [5.563, 2.447, 16.709], [9.31, 2.545, 17.746], [10.71, 7.764, 20.339], [5.485, 9.51, 16.892], [5.462, 7.762, 20.34], [4.265, 7.846, 16.098], [10.711, 4.264, 20.337], [10.749, 9.55, 16.975], [2.695, 2.514, 22.095], [6.34, 5.751, 14.782], [9.241, 4.262, 21.73], [6.578, 2.513, 20.632], [8.313, 4.38, 18.063], [10.388, 6.013, 22.153], [8.233, 7.752, 18.044], [1.614, 6.082, 14.958], [5.461, 4.262, 20.339], [2.737, 0.761, 20.14], [9.297, 4.824, 16.17], [1.326, 6.014, 20.627], [2.695, 9.517, 22.1], [3.989, 4.261, 21.727], [7.946, 2.516, 22.109], [7.989, 4.259, 20.146], [6.463, 2.564, 14.804], [2.877, 4.163, 18.0], [0.324, 6.1, 16.664], [7.989, 0.769, 20.146], [4.152, 4.072, 16.201], [7.988, 7.763, 20.145], [5.136, 9.512, 22.151], [3.989, 0.762, 21.725], [6.733, 4.236, 16.845], [6.575, 6.012, 20.629], [9.428, 6.052, 18.349], [3.99, 7.762, 21.728], [7.946, 9.517, 22.1], [6.789, 9.581, 18.493], [2.739, 4.265, 20.141], [1.564, 9.506, 18.549], [9.24, 7.763, 21.729], [10.389, 2.512, 22.15], [10.71, 0.763, 20.335], [9.325, 9.576, 18.362], [1.645, 2.522, 18.558], [5.136, 2.511, 22.154], [4.082, 9.424, 18.284], [1.361, 0.771, 16.714], [2.891, 0.846, 18.049], [7.946, 6.014, 22.102], [1.567, 6.041, 18.356], [9.272, 2.71, 14.604], [2.738, 7.763, 20.145], [1.326, 9.514, 20.625], [9.242, 0.763, 21.73], [4.324, 0.741, 16.5], [2.636, 9.922, 14.371], [2.634, 7.879, 14.67], [2.692, 4.139, 14.634], [7.733, 4.271, 14.793], [1.626, 8.043, 16.536], [7.876, 1.0, 14.365], [9.439, 0.465, 16.087], [1.699, 2.099, 14.581], [1.355, 4.045, 16.507]]}, "notes_on_the_results": {"known_limit": "Where our DFT code holds a lanthanide's 4f shell in the core, it uses pslibrary's PAW files with an added f projector. That projector was set by agreement with VASP, so a repeat in VASP isn't wholly independent. "}, "run_times": ["melt and quench of 2 cells with the learned potential PET-MAD, 64 runs (154 atoms): 1,740 to 5,097 s each on 4 vCPUs (AMD EPYC, Intel Xeon).", "r²SCAN relaxation in our DFT code, 128 runs (154 atoms): 79 to 1,364 s each on 16 vCPUs (AMD EPYC, Intel Xeon).", "HSE06 single point in our DFT code, 4 runs (154 atoms): 399 to 471 s each on 16 vCPUs (AMD EPYC)."]}